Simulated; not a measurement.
{"formula": "C12H16AgClN4O6", "space_group": "P-42_1c", "property": "surface energy and band edges", "of": {"face": "(0 0 1)", "termination": "2 H, with 2 H (out of H2O2) at 0.15 Å, 2 C (out of C2N2) at 0.71 Å, 2 H at 0.98 Å, C2O (out of C4O) at 1.57 Å, half a plane of H at 2.09 Å, 2 C (out of C4O) at 2.63 Å, 2 N (out of C2N2) at 3.46 Å, 2 O (out of H2O2) at 3.98 Å and AgCl at 4.81 Å beneath it as cut"}, "method": {"name": "r²SCAN+rVV10 on a slab, with HSE06 for the band edges that are marked so", "program": "dft", "known_error": "In our tests on ten faces, ionisation energies were on average 0.4 eV off in HSE06 and 0.8 in r²SCAN, and up to 1.1 and 1.7 too low (MgO), and seven faces' affinities 0.3 and 0.4 eV off on average, and up to 0.9 and 1.2; the surface energy is untested."}, "notes": ["Layers, chains or molecules can stay where the learned potential left them, with forces under the limit, so the outer atoms' moves are unsure.", "The cut isn't flat, but goes round some atoms.", "The cut breaks no bond between nearest neighbours.", "The slab is bare and stoichiometric. A learned potential (PET-OMat) chose its cut and starting positions, from which r²SCAN+rVV10 relaxed it, with its middle held. A reconstruction may have been missed.", "The remaining notes are on the crystal's structure and ground state.", "r²SCAN+rVV10 puts Cu's and Ag's filled d levels too high, so such a compound's gap is typically 0.6 to 1.1 eV too narrow, and can close."], "structure": {"cell": {"a": 8.8, "c": 10.937}, "sites": [["Ag", "2a", 0, 0, 0], ["C", "8e", 0.0848, 0.3993, 0.1251], ["C", "8e", 0.1578, 0.2474, 0.8], ["C", "8e", 0.1575, 0.2782, 0.2055], ["O", "4d", 0, 0.5, 0.1999], ["O", "8e", 0.0456, 0.8732, 0.4237], ["N", "8e", 0.1076, 0.1727, 0.8765], ["H", "8e", 0.0098, 0.3419, 0.0598], ["H", "8e", 0.0384, 0.3285, 0.5737], ["H", "8e", 0.0711, 0.2086, 0.2506], ["H", "8e", 0.2282, 0.2041, 0.1489], ["Cl", "2b", 0, 0, 0.5]], "relaxed_in": "r²SCAN+rVV10", "starting_structure": "a measured one from the Crystallography Open Database", "slab": {"atoms": 160, "thickness_A": 21.9, "surface_cell": {"a": 8.8, "b": 8.8, "gamma": 90.0}}}, "values": {"surface_energy_J_per_m2": 0.27, "cleavage_energy_meV_per_A2": 33.7, "ionisation_energy_eV": 4.54, "electron_affinity_eV": -0.76, "ionisation_energy_hse06_eV": 5.35, "electron_affinity_hse06_eV": -1.29, "tensile_surface_stress_averaged_over_directions_N_per_m": -0.1, "outer_atoms_move_out_from_slab_middle_A": {"H": -0.27}}, "ground_state": {"method": "r²SCAN+rVV10", "program": "dft", "energy_above_hull_meV_per_atom": 514, "magnetic_order": "none"}, "notes_on_the_results": {"notes": ["The slab's lowest empty level lies 0.9 eV below the crystal's conduction band. It isn't counted as a state of the face, since it is bound by under 0.7 eV, if at all, and so probably spreads into the vacuum.", "The remaining notes are on the crystal's structure and ground state.", "Its volume ends 9% smaller than in the measured structure from which it began. The calculation leaves out thermal and zero-point expansion."]}, "run_times": {"this_property": ["The learned potential PET-OMat, first guess at the structure, which DFT may not use (80 atoms): 15 s on 4 vCPUs (Intel Xeon).", "The learned potential PET-OMat, screening and relaxations of candidate slabs, 6 runs: from 8 s (at most 128 atoms) to 14 min (at most 200 atoms, 1 face) on 16 vCPUs, summing to 41 min.", "r²SCAN+rVV10 relaxation in a fixed cell, 5 runs (4 k-points, cell with vacuum): from 27 s (80 atoms, 8 steps) to 5.5 min (240 atoms, 15 steps) on 16 vCPUs (AMD EPYC), summing to 13 min.", "r²SCAN+rVV10 single point, 12 runs: from 13 s (80 atoms, 4 k-points, cell with vacuum) to 9.5 min (240 atoms, 28 k-points, cell with vacuum) on 16 vCPUs (AMD EPYC), summing to 20 min.", "r²SCAN+rVV10 single point with band energies, 3 runs: from 11 s (80 atoms, 8 k-points, bands at 1 k-point) to 3.7 min (240 atoms, 6 k-points, bands at 14 k-points, cell with vacuum) on 16 vCPUs (AMD EPYC), summing to 5.2 min.", "HSE06 single point with band energies (80 atoms, 8 k-points, bands at 2 k-points): 35 s on 32 vCPUs (AMD EPYC).", "HSE06 single point (80 atoms, 4 k-points, cell with vacuum): 64 s on 16 vCPUs (AMD EPYC).", "Together these used 22 vCPU-hours.", "These runs were for 4 cuts of its faces together."]}}